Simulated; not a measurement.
{"formula": "K2Sn(BO3)2", "space_group": "R-3m", "property": "Mössbauer parameters", "of": {"nucleus": "119Sn"}, "method": {"name": "r²SCAN", "program": "dft", "known_error": "In our tests its isomer shifts missed 27 measured ones by 0.12 mm/s on average, and its splittings were typically a quarter off, and too large for tin(II)."}, "notes": ["The parameters are for atoms at rest. Velocities are for the γ ray of 23.87 keV. The splitting has the sign of eQVzz, for the excited level's tabulated quadrupole moment Q of −132 mb (Stone, IAEA, INDC(NDS)-0833, 2021).", "The isomer shift is against CaSnO₃ or SnO₂, from the density at the nucleus by a straight line that is fitted to the measured shifts of 27 sites. How well it ranks similar crystals hasn't been tested.", "Spin–orbit coupling is left out, which can move the gradients at and beside Sn. In our tests it moved some heavy elements' by next to nothing, and Bi's in Bi₂Se₃ by over half.", "The remaining notes are on the crystal's structure and ground state.", "The gap in r²SCAN is typically 20 to 30% too narrow, by our tests."], "structure": {"cell": {"a": 5.203, "c": 17.606}, "sites": [["K", "6c", 0, 0, 0.2075], ["Sn", "3a", 0, 0, 0], ["B", "6c", 0, 0, 0.4005], ["O", "18h", 0.1528, 0.8472, 0.596]], "relaxed_in": "r²SCAN", "starting_structure": "a calculated one, made by putting other elements into a structure from the Materials Project or the Crystallography Open Database and relaxing it with the learned potential PET-OMat"}, "values": {"sites": {"Sn": {"isomer_shift_mm_per_s": -0.23, "quadrupole_splitting_mm_per_s": -0.21, "Vzz_1e21_V_per_m2": 2.53, "asymmetry": 0, "Vzz_axis": "along c"}}}, "ground_state": {"method": "r²SCAN", "program": "dft", "energy_above_hull_meV_per_atom": 5, "magnetic_order": "none"}, "notes_on_the_results": {"notes": ["By Löwdin's projections, Sn's valence shell holds 0.75 s and 1.46 p electrons, of which the p orbital along the axis of Vzz holds 0.49 electrons, and the two across it 0.49 each on average. These counts move charge from anions to cations, so they compare only between sites with like neighbours, and to about 0.03 electron. In our tests an imbalance of under 0.2 electron followed the gradient poorly. In a few test crystals an s electron was worth about +3.6 mm/s of shift, and a p electron −0.4."]}, "run_times": {"this_property": ["r²SCAN single point with electric field gradients (11 atoms, 245 k-points): 9 s on 4 vCPUs (Intel Xeon).", "r²SCAN single point (11 atoms, 245 k-points): 8 s on 4 vCPUs (Intel Xeon).", "Together these used 68 vCPU-seconds."]}}